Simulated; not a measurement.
{"formula": "PtAs2", "space_group": "Pa-3", "property": "the elastic constants, and the bulk, shear and Young's moduli", "method": {"name": "small strains, starting from the crystal as relaxed in rev-vdW-DF2", "program": "VASP 6.6.1", "run_in": "rev-vdW-DF2", "as_run": ["VASP strained the relaxed crystal, in rev-vdW-DF2."], "in_general": "The cell is strained slightly along each independent direction, its atoms are relaxed, and the elastic constants are read from the stresses, in the ground state's own method and magnetic order. The moduli are Hill's means for a dense polycrystal at 0 K. They say how a perfect crystal gives at first, and nothing of when it yields or breaks. Our DFT code, VASP or ABINIT gives the forces and stresses, and our own scripts fit the constants to them. Outside our DFT code they also relax the atoms, and they correct VASP's stress for its cutoff."}, "notes": ["VASP strained the relaxed crystal, in rev-vdW-DF2."], "values": {"bulk_modulus_in_GPa": 141, "shear_modulus_in_GPa": 86, "Young's_modulus_in_GPa": 215}, "structure": {"cell": {"a": 6.034}, "sites": [["Pt", "4a", 0, 0, 0], ["As", "8c", 0.3835, 0.3835, 0.3835]], "relaxed_in": "rev-vdW-DF2", "starting_structure": "a measured one from the Crystallography Open Database"}, "notes_on_the_results": {"notes": ["Elastic constants in GPa (atoms relaxed under strains of about 1%): C₁₁ = 300, C₁₂ = 61.2, C₄₄ = 69.4.", "A polycrystal, by Hill's mean: bulk modulus 141 GPa, shear modulus 86.3 GPa, Young's modulus 215 GPa, Poisson's ratio 0.25."]}, "run_times": {"this_calculation": ["The learned potential PET-OMat, finite-difference Hessian to precondition DFT's relaxation, 2 runs (12 atoms): 9 to 11 s each on 4 vCPUs (AMD EPYC).", "VASP, rev-vdW-DF2 relaxation in a fixed cell for the elastic constants, 2 runs (12 atoms, 10×10×10 k-mesh, 3 steps): 21 min each on 16 vCPUs (AMD EPYC).", "Together these used 11 vCPU-hours."]}}